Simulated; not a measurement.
{"formula": "Cd3ZnTe4", "space_group": "I-42m", "property": "point defect", "of": {"defect": "Fe on Zn's site"}, "method": {"name": "r²SCAN+rVV10 supercell at one k-point, searched from several starting structures in PBEsol, corrected for its size, and set against HSE06's band edges", "program": "VASP 6.6.1, with our DFT code for the band edges and the permittivity, and pydefect 0.10.1 for the correction", "known_error": "Twenty-nine levels of Ti to Cu, nearly all in tetrahedral semiconductors, were 0.2 eV from measured ones on average, but both in gaps of over 3.5 eV were 0.8 too high; formation energies were 0.5 eV off for Schottky and Frenkel pairs, nearly all in halides, and a like calculation of neutral oxygen vacancies was 0.8 eV off."}, "notes": ["Charges from +4 to −2 were calculated, in a supercell of 48 atoms whose images lie 12.0 Å apart. There, at one mean-value k-point, away from Γ, VASP relaxed 31 defect structures with PBEsol, and then, with r²SCAN+rVV10, the best at each charge that the defect held. A relaxation stops, often at its first step in the second functional, once it is predicted to gain under 4 meV more in the first or 8 meV in the second, and that gain is counted. One that runs out of steps may have up to 50 meV left. The size correction (after Kumagai and Oba) uses a static permittivity of 10.4 to 10.5 by axis.", "Where Fe has a partly filled d or f shell, its levels are less sure, since r²SCAN misplaces such a shell.", "The remaining notes are on the crystal's structure and ground state.", "The gap in r²SCAN+rVV10 is typically 20 to 30% too narrow, by our tests.", "With spin–orbit coupling a gap in r²SCAN+rVV10 is usually too narrow, so it needn't be nearer the real one than the gap without."], "caution": "Some of these results are doubtful; see the notes after them.", "structure": {"cell": {"a": 6.409, "c": 12.79}, "sites": [["Cd", "2a", 0, 0, 0], ["Cd", "4d", 0, 0.5, 0.25], ["Zn", "2b", 0, 0, 0.5], ["Te", "8i", 0.2377, 0.2377, 0.3803]], "relaxed_in": "r²SCAN+rVV10", "starting_structure": "a calculated one from the Alexandria database"}, "values": {"host_band_gap_eV": 1.71, "stable_charges": [1, 0, -1], "transition_levels": [{"charges": "+1/0", "above_valence_band_eV": 0.45, "below_conduction_band_eV": 1.26}, {"charges": "0/-1", "above_valence_band_eV": 1.64, "below_conduction_band_eV": 0.07}], "formation_energy_with_fermi_level_at_valence_band_top_eV": {"+1": -0.06, "0": 0.39, "-1": 2.04}, "formation_energy_with_fermi_level_in_mid_gap_eV": 0.39, "growth_for_these_energies": {"favours_the_defect": "most", "chemical_potentials_from_elements_at_0_K_eV": {"Fe": 0.0, "Zn": -0.86}, "in_equilibrium_with": ["solid CdTe from the Materials Project", "solid FeTe from the Materials Project"]}, "unpaired_electrons": {"+1": 5, "0": 4, "-1": 3}, "capture_of_a_carrier": {"charge_before": 1, "captures": "electron", "zero_phonon_line_eV": 1.26, "relaxation_energy_eV": 0.14, "mean_phonon_energy_meV": null, "huang_rhys_factor": null, "classical_barrier_to_nonradiative_capture_eV": null, "emission_peak_if_radiative_eV": 1.12, "emission_width_at_300_K_eV": 0.2}}, "ground_state": {"method": "r²SCAN+rVV10", "program": "our DFT code", "energy_above_hull_meV_per_atom": 4, "magnetic_order": "none"}, "notes_on_the_results": {"notes": ["Aligned by the mean electrostatic potential, HSE06's valence-band top lies 0.23 eV below r²SCAN+rVV10's, and its conduction-band bottom 0.19 eV above r²SCAN+rVV10's, whose gap is 1.29 eV with the supercell's settings. These values leave out spin–orbit coupling, which narrows the ground state's gap by 0.27 eV. Unless it is said below, a deep level stays put while those edges move, so its depth changes by that edge's shift.", "At a charge of 0, with four unpaired electrons and 93% of the atoms' spin on one Fe, it has 4 Te at 2.64 Å, where Zn had 4 Te at 2.64 Å. At a charge of −1, with three unpaired electrons and 98% of the atoms' spin on one Fe, it has 4 Te at 2.60 Å, where Zn had 4 Te at 2.64 Å. At a charge of +1, with five unpaired electrons and 83% of the atoms' spin on one Fe, it has 4 Te at 2.61 Å, where Zn had 4 Te at 2.64 Å.", "These energies put the crystal 4 meV per atom above its competing phases of other formulas, which is within the functional's error, so it is taken as level with them, which narrows the chemical potentials' range or fixes them.", "At a charge of +1 the defect can capture an electron from the conduction-band bottom, which frees 1.26 eV. The atoms then move, by 1.7 amu^½ Å in mass-weighted distance, and give 0.14 eV to phonons, so the emission peaks at 1.12 eV. Of that relaxation, 0.06 eV is the correction for the cell's size, mostly for the ions' polarisation beyond it. The motion and its forces are only those within the cell. They relax too little within the cell for the phonons' energy to be told from noise, but by a classical estimate the band is 0.20 eV wide at half its height at 300 K. As it came, that energy is 17 meV, for a Huang–Rhys factor of 7.9, which is only for information. The two states' parabolas cross 2.3 eV up, which is the classical barrier to capture without light. Any error in HSE06's gap passes into these energies. This isn't the light of a transition within Fe's own d or f shells, which wasn't calculated. With so little relaxation the barrier can't be told from noise either. In our tests in GaN, this method's emission peaks were 0.15 to 0.9 eV too low.", "With the Fermi level less than 0.06 eV above the valence-band top its energy is below zero, so it would form until it had pushed the Fermi level back.", "The level (0/−1) lies inside r²SCAN's own conduction band, and would leave the gap if it moved with that edge to HSE06's. The level (0/−1) lies so near the conduction-band bottom that the charge −1 may not be stable. An electron that might trap itself beside it wasn't sought. Only the nearest neighbours are listed, so longer bonds may be left out."]}, "run_times": {"this_property": ["Our DFT code, r²SCAN single point, 2 runs (8 atoms): 5 s (32 k-points) and 12 s (147 k-points) on 4 vCPUs (Intel Xeon).", "Our DFT code, r²SCAN single point with band energies, 3 runs (8 atoms): from 6 s (32 k-points, bands at 3 k-points) to 19 s (32 k-points, bands at 39 k-points) on 4 vCPUs, summing to 40 s.", "Our DFT code, HSE06 single point (8 atoms, 75 k-points): 46 s on 16 vCPUs (Intel Xeon).", "Our DFT code, r²SCAN DFPT Γ-point phonons, permittivity and Born charges with their ground state (8 atoms, 5×5×5 k-mesh, 7×7×7 k-mesh for the density and further k-points of its own for the field's response): 4.1 min on 4 vCPUs (Intel Xeon 6975P-C).", "pydefect, finite-size charge corrections, 35 runs: 1 to 3 s each on 4 vCPUs, summing to 82 s.", "Its runs, timed or not, include those on the perfect crystal, and any on an element, but not those behind its hull of competing phases."]}}